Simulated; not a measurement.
{"formula": "SrIr4P3", "space_group": "P4/mmm", "property": "optical response and colour of a metal", "method": {"name": "r²SCAN", "program": "dft", "known_error": "In our tests on 21 metals, its reflectance near 633 nm missed the measured one by 4 percentage points in the median, but by 19 to 28 in copper, TiN and AuAl₂, and in an earlier test by 38 in VN."}, "notes": ["The spectrum is that of independent particles, without local fields or spin–orbit coupling. The free electrons' damping isn't calculated, but taken as 0.1 eV. The transitions between bands are smeared by 0.1 eV, and their lifetimes, which would smooth peaks and dips, are left out.", "A reflectance is a flat surface's at normal incidence, and the colour is that of its mirror reflection in daylight. They and ε are means over polarisations. The film is free-standing and has that mean ε, and the sunlight is AM1.5G. The sphere is far smaller than the wavelength, and a value for a range is a mean over photon energy.", "The lowest plasmon is taken as the first energy at which ε₁ rises through zero with an ε₂ under 2, or under 5 if that zero is sharp. The strongest peak of energy loss can lie far higher. Over 8 eV ε₁ often grazes zero, so the plasmon can be many eV wide, and another zero could have counted. Its energy hasn't been tested against measurement."], "structure": {"cell": {"a": 3.946, "c": 8.693}, "sites": [["Sr", "1a", 0, 0, 0], ["Ir", "4i", 0, 0.5, 0.3354], ["P", "1b", 0, 0, 0.5], ["P", "2h", 0.5, 0.5, 0.1943]], "relaxed_in": "r²SCAN", "starting_structure": "a calculated one from the Alexandria database"}, "values": {"unscreened_plasma_energy_of_free_electrons_eV": 4.39, "least_unscreened_plasma_energy_over_polarisations_eV": 3.17, "polarisation_of_plasmon_and_onset": "across c", "lowest_plasmon_eV": 19.25, "interband_onset_eV": null, "reflectance_percent": {"450 nm": 47, "550 nm": 48, "633 nm": 49, "650 nm": 49}, "permittivity_at_633_nm": {"ε1": 6.8, "ε2": 19}, "interband_ε2": {"0.5 eV": 21, "0.75 eV": 20, "1 eV": 14, "1.25 eV": 15, "1.5 eV": 12, "2 eV": 19, "3 eV": 13, "5 eV": 8.0}, "colour_CIELAB": {"L*": 75, "a*": 0, "b*": 1, "C*": 1}, "sunlight_absorbed_by_an_opaque_piece_percent": 50, "daylight_through_a_10_nm_film_percent": 25, "width_of_hyperbolic_range_eV": 0.0, "absorption_of_a_small_sphere_in_water_um2_per_um3": {"400 to 700 nm": 14, "700 to 1350 nm": 6.8}, "mean_interband_ε2_from_800_to_2500_nm": 16}, "ground_state": {"method": "r²SCAN", "program": "dft", "energy_above_hull_meV_per_atom": 60, "magnetic_order": "none"}, "notes_on_the_results": {"notes": ["The free electrons' plasma energy is 4.39 eV (4.9 across c and 3.2 along c). The plasmon is given for light polarised across c, where the crystal conducts best. That polarisation's ε₁ first rises through zero at 1.05 eV, but with an ε₂ of 15 that is too damped to count as a plasmon. The lowest zero that is sharp, or has little loss, is the plasmon at 19.25 eV.", "Up to 8 eV, the mean ε₂ of the transitions between bands has local peaks of 19 at 1.9 eV and 10 at 5.4 eV. For light polarised across c, the ε₂ of the transitions between bands is already over 1 at 0.3 eV, the lowest energy that is looked at, so no onset is given. A clear window, in which it stays under 1 just above the plasmon, is looked for only where the plasmon lies under 5 eV.", "Between 0.5 and 5 eV, a small sphere of it in water absorbs with its most prominent peak at 1.33 eV, where its cross-section for each volume is 8.1 μm² per μm³ and ε is 0.96 + 15i for the polarisation that absorbs most. By 5 eV that cross-section has risen further, to 33. The sphere's plasmon needs ε₁ near −3.5 and a small ε₂.", "From 2.56 eV to 3.25 eV, ε₁ is negative for one polarisation and positive for another, and that is the widest of several such stretches. But to count as hyperbolic it has to be larger in size than ε₂ in both, and no such range is 0.05 eV wide. Within that stretch it comes nearest at 2.84 eV, where ε is 3.9 + 15i across c and −3.5 + 14i along c."]}, "run_times": {"this_property": ["r²SCAN single point with independent-particle optics (8 atoms, 432 k-points, 114 bands, k·p interpolation between the k-points): 64 s on 4 vCPUs (AMD EPYC)."]}}